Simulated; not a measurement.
{"formula": "Ca3Ge2As4", "space_group": "P2_1/c", "property": "point defect", "of": {"defect": "interstitial H"}, "method": {"name": "HSE06 supercell at one k-point, with the atoms held where r²SCAN left them after a search in PBEsol, and corrected for its size", "program": "VASP 6.6.1, with our DFT code for the band gap and the permittivities, and pydefect 0.10.1 for the correction", "known_error": "Hydrogen's levels were 0.09 eV from measured ones on average in eight semiconductors."}, "notes": ["Charges from +1 to −1 were calculated, in a supercell of 108 atoms whose images lie 12.1 Å apart. There, at one mean-value k-point, away from Γ, VASP relaxed 13 defect structures with PBEsol, and then, with r²SCAN, the best at each charge that the defect held. A relaxation stops, often at its first step in the second functional, once it is predicted to gain under 4 meV more in the first or 8 meV in the second, and that gain is counted. One that runs out of steps may have up to 50 meV left. The size correction (after Kumagai and Oba) uses a static permittivity of 16.3 to 17.7 by axis.", "Only its likeliest places were calculated, so a lower one may have been missed. Only the nearest neighbours are listed, so longer bonds may be left out."], "caution": "Some of these results are doubtful; see the notes after them.", "values": {"host_band_gap_eV": 1.22, "stable_charges": null, "transition_levels": [{"charges": "+1/-1", "above_valence_band_eV": null, "below_conduction_band_eV": null}]}, "structure": {"cell": {"a": 7.311, "b": 17.932, "c": 7.271, "beta": 111.66}, "sites": [["Ca", "4e", 0.2176, 0.1833, 0.0127], ["Ca", "4e", 0.2556, 0.0583, 0.5115], ["Ca", "4e", 0.2627, 0.5616, 0.5022], ["Ge", "4e", 0.2096, 0.6271, 0.0311], ["Ge", "4e", 0.3185, 0.7409, 0.9205], ["As", "4e", 0.0027, 0.5595, 0.7453], ["As", "4e", 0.03, 0.6862, 0.2238], ["As", "4e", 0.4857, 0.1954, 0.7684], ["As", "4e", 0.4946, 0.0659, 0.2526]], "relaxed_in": "r²SCAN", "starting_structure": "a measured one from the Crystallography Open Database"}, "ground_state": {"method": "r²SCAN", "program": "our DFT code", "energy_above_hull_meV_per_atom": 0, "magnetic_order": "none"}, "notes_on_the_results": {"notes": ["VASP then ran HSE06 on two of the defect's structures and on the perfect cell, with the atoms held. Those are the states that were stable in r²SCAN or might become so, and the hybrid hasn't tested any other charge. The valence-band top is the perfect cell's highest level, moved by r²SCAN's step from its k-point to the true top, and the gap of 1.2 eV is HSE06's by our DFT code.", "As the Fermi level rises through the gap, the defect's charge seems to go from +1 to −1. (+1/−1) isn't settled: at a charge of 0, the search for a trapped electron found only one that has at most a quarter of its orbital on any one atom, and whose depth this method can't give. Whatever that state's energy, the charges +1 and −1 cross 0.94 eV above the valence-band top and 0.28 eV below the conduction-band bottom, so the donor level is at least that deep. The charge of −1 may not be stable at all, since the state at a charge of 0 may lie lower.", "Counting from the valence-band top, the study from r²SCAN's energies, in the same gap, has (+1/−1) unsettled at 0.86 eV.", "At a charge of +1, it has 1 As at 1.55 Å. At a charge of −1, it has 4 Ca at 2.30 to 2.46 Å and 2 As at 2.64 Å.", "The remaining notes are on the crystal's structure and ground state.", "At its size, the gap in r²SCAN is typically 20 to 40% too narrow, by our tests, and can be under half the real one."]}, "run_times": {"this_property": ["Our DFT code, r²SCAN single point (36 atoms, 12 k-points): 30 s on 4 vCPUs (AMD EPYC).", "Our DFT code, HSE06 single point with band energies (36 atoms, 10 k-points, bands at 2 k-points): 5.3 min on 32 vCPUs (Intel Xeon).", "Our DFT code, r²SCAN single point with band energies (36 atoms, 24 k-points, bands at 4 k-points): 18 s on 16 vCPUs (AMD EPYC).", "Our DFT code, r²SCAN DFPT Γ-point phonons, permittivity and Born charges with their ground state (36 atoms, 24 k-points, 50-point k-mesh for the density and further k-points of its own for the field's response): 17 min on 16 vCPUs (Intel Xeon).", "pydefect, finite-size charge corrections, 18 runs: 2 to 4 s each on 4 vCPUs, summing to 46 s.", "Its runs, timed or not, include those on the perfect crystal, and the semilocal search for the defect's structures."]}}